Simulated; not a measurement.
{"formula": "Au3NbSe4", "space_group": "P-43m", "property": "spin–orbit splittings at the band edges", "method": {"name": "r²SCAN with spin–orbit coupling", "program": "dft", "known_error": "In our tests on 11 semiconductors with no atom heavier than tellurium, r²SCAN's split-off energies were typically 5% under the measured ones (in Carrier and Wei, arXiv:cond-mat/0403409), while its gaps are usually too narrow, and its spin splittings have had only one test against measurement (Sakano et al., arXiv:1205.3005)."}, "notes": ["The bands, and so the gap, were made self-consistent with spin–orbit coupling, with no atom moved."], "caution": "The crystal's structure or ground state is in some doubt; see the notes after the results.", "structure": {"cell": {"a": 6}, "sites": [["Au", "3c", 0, 0.5, 0.5], ["Nb", "1b", 0.5, 0.5, 0.5], ["Se", "4e", 0.2578, 0.2578, 0.2578]], "relaxed_in": "r²SCAN+rVV10", "starting_structure": "a calculated one, made by putting other elements into a structure from the Materials Project or the Crystallography Open Database and relaxing it with the learned potential PET-OMat"}, "values": {"r²SCAN_gap_without_the_coupling_eV": 0.75, "r²SCAN_gap_with_the_coupling_eV": 0.71, "valence_top_at": "R", "conduction_bottom_at": "Γ", "valence_split_off_energy_eV": 0.052, "valence_spin_splitting_meV": 0, "valence_spin_splitting_coefficient_α_eV_Å": "under 0.05", "conduction_spin_splitting_meV": 0, "conduction_spin_splitting_coefficient_α_eV_Å": "under 0.05"}, "ground_state": {"method": "r²SCAN+rVV10", "program": "dft", "energy_above_hull_meV_per_atom": 106, "magnetic_order": "none"}, "notes_on_the_results": {"notes": ["Without the coupling, the valence edge at R is a threefold level. With it, the edge there is twofold, counting spins, and a fourfold level lies 52 meV lower, which is the split-off energy. The coupling has the reverse of its sign in p orbitals, so papers often give this energy a minus sign.", "Without the coupling, the conduction edge isn't a threefold level that lies clear of the other bands, so it gets no split-off energy.", "Spins at the valence edge: the band's two branches lie within 1 meV of each other. Near R they have no splitting that is linear in k, or one with a coefficient under 0.05 eV Å.", "Spins at the conduction edge: the band's two branches lie within 1 meV of each other. Near Γ they have no splitting that is linear in k, or one with a coefficient under 0.05 eV Å.", "The remaining notes are on the crystal's structure and ground state.", "At its size, the gap in r²SCAN+rVV10 is typically 20 to 40% too narrow, by our tests, and can be under half the real one."]}, "run_times": {"this_property": ["r²SCAN single point, 2 runs (8 atoms): 7 s (54 k-points) and 11 s (256 k-points) on 4 vCPUs (AMD EPYC).", "r²SCAN single point with band energies, 2 runs (8 atoms, 5×5×5 k-mesh): 16 s (bands at 51 k-points) and 17 s (bands at 34 k-points) on 4 vCPUs (AMD EPYC).", "r²SCAN+SOC single point with band energies (8 atoms, 5×5×5 k-mesh, with a search for the band edges over many further k-points): 22 s on 16 vCPUs (AMD EPYC).", "Together these used 9.3 vCPU-minutes."]}}